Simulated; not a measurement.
{"formula": "Zr5P2Te4", "space_group": "R-3m", "property": "orbital make-up of the electronic states", "method": {"name": "r²SCAN+rVV10, with Löwdin's projections of the states", "program": "our DFT code", "known_error": "In our tests on 61 crystals, our DFT code and VASP agreed within 0.05 eV on a centre and 1 point on a share nine times in ten, but another choice of orbitals often changes a share by 10 to 60% of itself, and typically moves a centre by 0.1 eV, or by 0.3 for an early metal's d and 0.7 for a metal's p."}, "notes": ["Our DFT code projects the states on free atoms' orbitals, made orthogonal by Löwdin's method, and our own script averages over energy, so counts and shares are approximate.", "A shell's centre is the mean energy of the middle 80% of its filled states, over all its element's atoms, and its marks are the means around their 10% and 90% points. Its count includes its share of the bonds, so a formally empty shell has one too.", "Energies are from the Fermi level, and states are counted down to −17 eV. A shell may have gaps between its marks, so its centre is a mean and needn't be a level. Weight in a distant band can pull a mark far out, and the centre too.", "Densities of states are of both spins, and are converged to about 5%, except beside narrow peaks and in dips. Those at the Fermi level are averaged over about 0.1 eV, so beside a steep edge they take in its tail.", "The rest of the states lies in shells that aren't named, such as most elements' outer s, or in no orbital, as between the atoms. Most metals' empty p shells aren't projected on, so their neighbours' counts and shares take in part of that weight.", "These states are calculated without spin–orbit coupling, which would split Te 5p."], "structure": {"cell": {"a": 3.816, "c": 61.576}, "sites": [["Zr", "3a", 0, 0, 0], ["Zr", "6c", 0, 0, 0.0639], ["Zr", "6c", 0, 0, 0.4425], ["P", "6c", 0, 0, 0.2473], ["Te", "6c", 0, 0, 0.1399], ["Te", "6c", 0, 0, 0.3643]], "relaxed_in": "r²SCAN+rVV10", "starting_structure": "a calculated one from the Materials Project"}, "values": {"filled_shells": {"Zr 4d": {"electrons_per_atom": 3.2, "centre_eV": -2.84, "lower_mark_eV": null, "upper_mark_eV": -0.5}, "P 3p": {"electrons_per_atom": 3.7, "centre_eV": -4.16, "lower_mark_eV": -5.4, "upper_mark_eV": -2.9}, "Te 5s": {"electrons_per_atom": 1.7, "centre_eV": -11.68, "lower_mark_eV": -13.1, "upper_mark_eV": -9.0}, "Te 5p": {"electrons_per_atom": 4.3, "centre_eV": -3.43, "lower_mark_eV": -5.8, "upper_mark_eV": -1.2}}, "states_at_the_fermi_level_per_eV_per_atom": 0.27, "mean_states_per_eV_per_atom_in_ranges_from_the_fermi_level": {"−1.5 to 0 eV": 0.52, "−0.3 to 0 eV": 0.23, "0 to 0.3 eV": 0.29, "0 to 1.5 eV": 0.48}, "shares_at_the_fermi_level_percent": {"Zr 4d": 76, "Te 5p": 15, "P 3p": 3, "Te 5s": 1, "the rest": 5}, "states_at_the_fermi_level_per_eV_per_atom_of_its_element": {"Zr 4d": 0.45, "P 3p": 0.046, "Te 5s": 0.007, "Te 5p": 0.11}}, "ground_state": {"method": "r²SCAN+rVV10", "program": "our DFT code", "energy_above_hull_meV_per_atom": 26, "magnetic_order": "none"}, "notes_on_the_results": {"notes": ["Part of Zr 4d lies far down, among the s bands, which pull its lower mark down to −7.6 eV, so that isn't given as a value.", "Within 1.5 eV of the Fermi level the density of states, per eV and atom and averaged over about 0.1 eV, is highest (0.84) at −0.85 eV. It stays above half of that from −1.38 to −0.43 eV. Within 1.5 eV of the Fermi level it is lowest (0.20) at −0.10 eV."]}, "run_times": {"this_property": ["Our DFT code, r²SCAN+rVV10 single point with density of states (11 atoms, 11×11×11 k-mesh, 20×20×20 k-mesh for the density of states): 84 s on 16 vCPUs (AMD EPYC)."]}}